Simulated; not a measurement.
{"formula": "Ba4RhCu", "space_group": "P2/m", "property": "electric field gradients and quadrupole couplings", "method": {"name": "r²SCAN+rVV10", "program": "dft", "known_error": "In our tests on 74 crystals, 83 quadrupole couplings of various elements lay typically 10% from the measured ones, and within 25% four times in five, though small ones can be far off."}, "notes": ["The gradients are for atoms at rest. Vzz is the tensor's principal value of largest size. A coupling is the size of eQVzz/h, for the isotope's tabulated quadrupole moment Q (Stone, IAEA, INDC(NDS)-0833, 2021). A site's number counts its element's sites in the structure's order."], "caution": "Some of these results are doubtful; see the notes after them.", "values": {"sites": {"Ba1": {"Vzz_1e21_V_per_m2": -1.78, "asymmetry": 0.93, "isotope": "137Ba", "quadrupole_coupling_size_MHz": 10.2, "highest_NQR_line_MHz": 5.77}, "Ba2": {"Vzz_1e21_V_per_m2": 2.46, "asymmetry": 0.59, "isotope": "137Ba", "quadrupole_coupling_size_MHz": 14.0, "highest_NQR_line_MHz": 7.42}, "Rh": {"Vzz_1e21_V_per_m2": -2.56, "asymmetry": 0.98}, "Cu": {"Vzz_1e21_V_per_m2": -1.87, "asymmetry": 0.7, "Vzz_axis": "at 74° to its shortest bond (to Ba)", "isotope": "63Cu", "quadrupole_coupling_size_MHz": 9.96, "highest_NQR_line_MHz": 5.37}}}, "structure": {"cell": {"a": 7.692, "b": 4.55, "c": 7.908, "beta": 109.69}, "sites": [["Ba", "2m", 0.23, 0, 0.7599], ["Ba", "2n", 0.2323, 0.5, 0.2294], ["Rh", "1a", 0, 0, 0], ["Cu", "1f", 0, 0.5, 0.5]], "relaxed_in": "r²SCAN+rVV10", "starting_structure": "a calculated one from the Alexandria database"}, "ground_state": {"method": "r²SCAN+rVV10", "program": "dft", "energy_above_hull_meV_per_atom": 73, "magnetic_order": "none"}, "notes_on_the_results": {"notes": ["By Löwdin's projections, Cu's d orbitals hold 9.79 electrons, and dxy + dx²−y² − (dxz + dyz)/2 − dz² is −0.01, with z along the axis of Vzz. These counts move charge from anions to cations, so they compare only between sites with like neighbours, and to about 0.03 electron. A positive imbalance makes Vzz more positive, but uneven p orbitals, which aren't counted, often outweigh it.", "At Ba1, Ba2 and Rh, a coarser mesh of k-points may change the gradient by up to a quarter, or by 0.04 × 10²¹ V/m² where it is small.", "Where the asymmetry is near 1, Vzz's sign and axis say little."]}, "run_times": {"this_property": ["r²SCAN+rVV10 single point with electric field gradients, 2 runs (6 atoms): 20 s (686 k-points) and 34 s (1,458 k-points) on 16 vCPUs (AMD EPYC).", "r²SCAN+rVV10 single point (6 atoms, 336 k-points): 17 s on 16 vCPUs (AMD EPYC).", "Together these used 19 vCPU-minutes."]}}